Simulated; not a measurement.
{"formula": "YPdP", "space_group": "P6_3/mmc", "property": "electric field gradients and quadrupole couplings", "method": {"name": "r²SCAN", "program": "dft", "known_error": "In our tests on 74 crystals, 83 quadrupole couplings of various elements lay typically 10% from the measured ones, and within 25% four times in five, though small ones can be far off."}, "notes": ["The gradients are for atoms at rest. Vzz is the tensor's principal value of largest size."], "caution": "Some of these results are doubtful; see the notes after them.", "values": {"sites": {"Y": {"Vzz_1e21_V_per_m2": -0.24, "asymmetry": 0.0}, "Pd": {"Vzz_1e21_V_per_m2": null}, "P": {"Vzz_1e21_V_per_m2": -2.4, "asymmetry": 0.0, "Vzz_axis": "along c"}}}, "structure": {"cell": {"a": 4.15, "c": 7.559}, "sites": [["Y", "2a", 0, 0, 0], ["Pd", "2c", "1/3", "2/3", 0.25], ["P", "2d", "1/3", "2/3", 0.75]], "relaxed_in": "r²SCAN", "starting_structure": "a calculated one from the Alexandria database"}, "ground_state": {"method": "r²SCAN", "program": "dft", "energy_above_hull_meV_per_atom": 6, "magnetic_order": "none"}, "notes_on_the_results": {"notes": ["In 10²¹ V/m², Vzz comes out as +17.4 (asymmetry 0.00) at Pd. That isn't given as a value, since it's what is left of large parts that cancel, on which our codes have disagreed.", "By Löwdin's projections, P's p orbital along the axis of Vzz holds 1.42 electrons, and the two across it 1.31 each on average. These counts move charge from anions to cations, so they compare only between sites with like neighbours, and to about 0.03 electron. In our tests an imbalance of under 0.2 electron followed the gradient poorly.", "At Y, a coarser mesh of k-points may change the gradient by up to a quarter, or by 0.04 × 10²¹ V/m² where it is small.", "The remaining notes are on the crystal's structure and ground state.", "The crystal lies 6 meV per atom above another structure of this formula, one built by analogy with a form of YNiP, in space group P6_3/mmc too but with its atoms arranged differently."]}, "run_times": {"this_property": ["r²SCAN single point with electric field gradients (6 atoms, 4,400 k-points): 9 s on 16 vCPUs (AMD EPYC).", "r²SCAN single point with electric field gradients (6 atoms, 2,025 k-points): 13 s on 4 vCPUs (AMD EPYC).", "r²SCAN single point (6 atoms, 1,008 k-points): 12 s on 4 vCPUs (AMD EPYC).", "Together these used 4.1 vCPU-minutes."]}}